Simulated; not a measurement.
{"formula": "BaYb2CuO5", "space_group": "Pnma", "property": "relaxed structure and ground state", "method": {"name": "r²SCAN+D4", "program": "dft", "in_general": "The crystal is relaxed with density functional theory in a plane-wave PAW code, using r²SCAN+D4, with spin. That is r²SCAN, a meta-GGA functional, with the D4 correction for dispersion forces. DFT starts from a learned potential's guess (PET-MAD or PET-OMat) where that lies near the starting structure, and from the starting structure too where the guess goes far. A few collinear magnetic orders are tried wherever a moment survives, and the relaxation keeps the starting symmetry unless such an order lowers it. All this is at 0 K, for perfectly ordered crystals, without zero-point energy, spin–orbit coupling or a Hubbard U. D4 adds an attraction between pairs of atoms, whose strength goes by their elements, their numbers of neighbours and their estimated charges, and a term for triples. For many elements the pairs' strength can change abruptly with the number of neighbours, which put steps of up to 40 meV per atom in the energies of their measured crystals as we scaled the cells. Such steps turned up with Be, Na, Mg, K, Ca, Cr, Mn, Fe, Co, Ni, Rb, Sr, Tc, Ru, Pd, In, Sn, Cs, Ba, Eu, Re, Os, Tl and Pb, though seldom with some of them. Smaller ones, of up to about 7 meV per atom, also turned up with some of the other elements, most often Mo and W.", "caveats": ["r²SCAN binds trivalent Yb too weakly, by about 0.6 eV for each Yb atom beyond its usual error, and divalent YbCl₂ by 0.4, in our tests against measurement. It also puts Yb's filled 4f levels too high, which narrows the gap of a compound of divalent Yb or closes it.", "r²SCAN binds monovalent Cu in oxides too weakly against divalent Cu and the metal, by about 0.1 eV for each Cu atom in our test against measurement. So it makes Cu₂O unstable against CuO and Cu, though the real one is stable."]}, "notes": ["r²SCAN binds trivalent Yb too weakly, by about 0.6 eV for each Yb atom beyond its usual error, and divalent YbCl₂ by 0.4, in our tests against measurement. It also puts Yb's filled 4f levels too high, which narrows the gap of a compound of divalent Yb or closes it. r²SCAN binds monovalent Cu in oxides too weakly against divalent Cu and the metal, by about 0.1 eV for each Cu atom in our test against measurement. So it makes Cu₂O unstable against CuO and Cu, though the real one is stable.", "The dispersion term of r²SCAN+D4 can change abruptly with an atom's number of neighbours. As we scaled measured crystals' cells, this put steps of up to 10 meV per atom in the energies of some with Ba. We didn't check this crystal or its elements' references for such a step. One could make its cell and energy wrong."], "structure": {"cell": {"a": 11.998, "b": 5.584, "c": 7.058}, "sites": [["Ba", "4c", 0.0958, 0.25, 0.0693], ["Yb", "4c", 0.2129, 0.25, 0.6157], ["Yb", "4c", 0.4263, 0.25, 0.8964], ["Cu", "4c", 0.3391, 0.25, 0.2824], ["O", "4c", 0.399, 0.25, 0.5834], ["O", "8d", 0.0679, 0.5052, 0.6636], ["O", "8d", 0.2281, 0.0033, 0.3579]], "relaxed_in": "r²SCAN+D4", "starting_structure": "a measured one from the Crystallography Open Database", "before_relaxation": {"space_group": "Pnma", "cell": {"a": 12.065, "b": 5.615, "c": 7.057}, "sites": [["Ba", "4c", 0.0952, 0.25, 0.0708], ["Yb", "4c", 0.2116, 0.25, 0.6176], ["Yb", "4c", 0.4262, 0.25, 0.8972], ["Cu", "4c", 0.3406, 0.25, 0.2874], ["O", "4c", 0.3989, 0.25, 0.5847], ["O", "8d", 0.0671, 0.5065, 0.6649], ["O", "8d", 0.2279, 0.0025, 0.3594]]}}, "values": {"volume_Å3_per_atom": 13.13, "density_g_per_cm3": 8.81, "formation_energy_eV_per_atom": -2.809, "band_gap_eV": 0.27, "least_direct_gap_eV": 0.46, "magnetic_order": "ferrimagnetic", "net_spin_moment_μB_per_formula_unit": 1.0, "largest_atomic_spin_moment_μB": 0.93}, "measured": ["Measured at an unlisted temperature: a = 12.065 Å, b = 5.615 Å and c = 7.057 Å (Salinas-Sanchez et al., Journal of Solid State Chemistry, 1992; COD 1006056). The relaxed volume is 1.1% smaller. In the measured cell, the relaxed fractional coordinates put every atom within 0.04 Å of its measured place."], "notes_on_the_results": {"notes": ["Relaxed BaYb₂CuO₅: space group Pnma, 36 atoms in the primitive cell, 13.13 Å³ per atom, 8.81 g/cm³", "Neighbours: Ba has 11 O at 2.60 to 3.22 Å. Yb1 has 7 O at 2.25 to 2.33 Å. Yb2 has 7 O at 2.23 to 2.35 Å and 1 Cu at 2.92 Å. Cu has 5 O (2 at 1.95, 2 at 1.99 and 1 at 2.24 Å) and 2 Yb at 2.80 and 2.92 Å [CuO₅ square pyramid]. O1 has 2 Yb at 2.23 and 2.25 Å, 1 Cu at 2.24 Å and 3 Ba (1 at 2.60 and 2 at 2.79 Å). O2 and O3 have 1 Cu at 1.95 to 1.99 Å, 3 Yb at 2.26 to 2.35 Å and 2 Ba at 2.93 to 3.22 Å. The shortest Yb–Yb distance is 3.24 Å, Ba–Cu 3.25 Å, Ba–Yb 3.50 Å and Ba–Ba 3.75 Å.", "Formation energy: −2.809 eV per atom, from bcc Ba (space group Im-3m), fcc Yb (space group Fm-3m), fcc Cu (space group Fm-3m) and O₂ molecules.", "Magnetism: ferrimagnetic, with a net moment of 1.00 μB per formula unit (μ₀M = 0.099 T). Yb spins are opposed in all of the Yb1–Yb2 pairs at 3.24 Å and in all at 3.44 Å. The moments within atomic spheres, whose radii are about 0.4 of each atom's shortest bond and so grow with it, are Yb1 0.93, Yb2 −0.87, Cu 0.60, O2 0.08, O3 0.10 μB.", "This is the lowest state found from 55 collinear starts. On the structure relaxed from parallel spins, rougher runs with fewer k-points give the states these energies in meV per Yb or Cu atom, by the share of pairs that are opposed: this order (none of Cu–Cu at 4.98 Å, none at 5.67 Å, all of Yb1–Yb2 at 3.24 Å, none of Yb1–Yb1 at 4.59 Å and none of Cu–Yb1 at 2.80 Å) with another filling of the orbitals, −21; all of Cu–Cu at 4.98 Å, all at 5.67 Å, half of Yb1–Yb2 at 3.24 Å, none of Yb1–Yb1 at 4.59 Å and half of Cu–Yb1 at 2.80 Å, −21; none of Cu–Cu at 4.98 Å, none at 5.67 Å, half of Yb1–Yb2 at 3.24 Å, all of Yb1–Yb1 at 4.59 Å and half of Cu–Yb1 at 2.80 Å, −21; Cu opposed to Yb (none of Cu–Cu at 4.98 Å, none at 5.67 Å, none of Yb1–Yb2 at 3.24 Å, none of Yb1–Yb1 at 4.59 Å and all of Cu–Yb1 at 2.80 Å), −19.6; this order (none of Cu–Cu at 4.98 Å, none at 5.67 Å, all of Yb1–Yb2 at 3.24 Å, none of Yb1–Yb1 at 4.59 Å and none of Cu–Yb1 at 2.80 Å), 0. The lowest of them had no final run. Some spins of a parallel start turned over by themselves, so there is no relaxed parallel state to compare with. The list leaves out further states, from −20 up.", "Band gap (r²SCAN+D4): 0.27 eV, from the top of the valence bands at the zone-boundary point k = (0, 0.5, 0) in the majority spin to the bottom of the conduction bands at Γ in the other. The least direct gap within one spin is 0.46 eV, at the zone-boundary point k = (0, 0.5, 0). Here k is in the reciprocal axes of the conventional cell."]}, "run_times": {"this_calculation": ["The learned potential PET-MAD, first guess at the structure, which DFT may not use (36 atoms): 11 s on 4 vCPUs (Intel Xeon).", "r²SCAN+D4 single point, 54 runs (spin-polarised): from 94 s (36 atoms, 48 k-points, light settings) to 2.3 h (72 atoms, 108 k-points) on 16 vCPUs, summing to 15 h.", "r²SCAN+D4 single point, 8 runs (spin-polarised): from 12 min (36 atoms, 96 k-points) to 1.9 h (72 atoms, 48 k-points) on 32 vCPUs, summing to 4.2 h.", "r²SCAN+D4 single point (36 atoms, 48 k-points, light settings): 79 s on 4 vCPUs (Intel Xeon).", "r²SCAN+D4 relaxation, with its SCF unconverged, 3 runs (36 atoms, spin-polarised): from 5.9 min (105 k-points) to 13 min (48 k-points) on 16 vCPUs, summing to 25 min.", "r²SCAN+D4 relaxation, 4 runs (spin-polarised): from 26 min (36 atoms, 48 k-points, 9 steps) to 81 min (72 atoms, 48 k-points, 6 steps) on 32 vCPUs, summing to 3.2 h.", "r²SCAN+D4 relaxation, 2 runs (spin-polarised): 7.4 min (36 atoms, 48 k-points, 2 steps) and 4.6 h (72 atoms, 108 k-points, 6 steps) on 16 vCPUs.", "r²SCAN+D4 single point, with its SCF unconverged, 8 runs (spin-polarised, light settings): from 5.4 min (36 atoms, 48 k-points) to 22 min (72 atoms, 24 k-points) on 16 vCPUs, summing to 89 min.", "r²SCAN+D4 single point with band energies, 3 runs (36 atoms, 216 k-points, spin-polarised): from 6.4 min (bands at 20 k-points) to 8.0 min (bands at 87 k-points) on 16 vCPUs (AMD EPYC), summing to 22 min.", "Together these used 587 vCPU-hours."]}}